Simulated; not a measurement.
{"material": "Al(111) on VB(101) (CrB structure)", "family": "metal films on borides", "design": {"metal": "Al(111)", "substrate": "VB(101)"}, "interface": "Al(111) on VB(101) (CrB structure)", "metal_structure": "fcc", "model": "A clean film on a clean face, at 0 K. It is strained to a common cell with at least six of its atoms to a layer, and never to a smaller one or a multiple of that, even where the two lattices match, so it usually meets the face at many different sites. The work of adhesion is the work to part them, or twice the metal's surface energy if that is less. The contact angle follows from it by the Young–Dupré equation.", "method": "r²SCAN+rVV10 with PAW at 450 eV, in the DFT code. The learned potential PET-MAD searched for the face's reconstruction and the film's placing, and DFT relaxed the lowest that it found, with the ceramic's lower half held and the film's outer layers rigid. There is no dipole correction. Each material's crystal and surface energy, and an insulator's band edges, were calculated once beforehand, and aren't among this design's timed runs.", "check_against_measurements": {"summary": "The work of adhesion was compared with published wetting, mostly read at second hand (Samsonov 1973, Passerone 2006 and 2007, and others). Nearly all is of liquid drops, whose works were divided by 0.78, the median ratio of the liquids' measured tensions to the calculated surface energies. On 18 pairs, changes were 1.21 J/m² off, against 1.36 for predicting none. All 18 were calculated to wet fully, though 13 were measured at over 90°, perhaps on oxidised faces. Each value is then twice the metal's surface energy, whatever the substrate. With one disputed pair, Cu on TiB₂, the method is no better than predicting no change. The height is unchecked. Those pairs are all on TiB₂, ZrB₂ and HfB₂, so the other borides are unchecked, as are films of Sb, Bi and compounds.", "properties": {"work of adhesion": {"bar": "missed, with an error in a change of 1.21 J/m² where at most 0.45 was allowed, and 55% of signs right where 80% were needed", "least_change_taken_as_resolved": "1.3 J/m²"}}}, "caution": "Some of these results are doubtful; see the notes after them.", "work_of_adhesion_J_per_m2": 2.06, "work_to_part_J_per_m2": 3.37, "work_to_part_before_sides_relax_J_per_m2": 4.07, "work_to_part_by_PET_MAD_J_per_m2": 2.95, "given_back_as_sides_relax_J_per_m2": {"film": 0.55, "ceramic": 0.15}, "contact_angle_degrees": 0, "metal_surface_energy_J_per_m2": 1.03, "ceramic_surface_energy_mean_of_both_faces_J_per_m2": 3.91, "first_layer_above_highest_ceramic_atom_angstrom": 1.62, "first_layer_to_nearest_ceramic_atom": {"Al–V": {"least_angstrom": 2.51, "mean_angstrom": 2.62, "film_atoms": 20, "film_atoms_near_the_least": 20, "near_means_within_angstrom": 0.35}, "Al–B": {"least_angstrom": 2.16, "mean_angstrom": 2.31, "film_atoms": 20, "film_atoms_near_the_least": 18, "near_means_within_angstrom": 0.35}}, "in_the_top_angstrom_of_a_cell_of_the_bare_face": "4 B and 2 V", "area_angstrom2": 135.2, "film_principal_strains": [0.0435, -0.06], "angle_as_laid_between_film_shortest_in_plane_bond_and_face_shortest_repeat_degrees": 17.5, "k_mesh": [2, 2, 1], "crystals": ["VB is indexed in Cmcm, with a = 3.025 Å, b = 7.993 Å, c = 2.954 Å, as DFT relaxed it. It started from the Crystallography Open Database's entry 2107291, which PET-MAD relaxed first."], "structure_relaxed_by_PET_MAD": {"cell_angstrom": [[8.457, 7.993, 0.0], [-8.457, 7.993, 0.0], [0.0, 0.0, 27.289]], "elements": ["V", "V", "V", "V", "V", "V", "V", "V", "B", "B", "B", "B", "B", "B", "B", "B", "V", "V", "V", "V", "V", "V", "V", "V", "B", "B", "B", "B", "B", "B", "B", "B", "V", "V", "V", "V", "V", "V", "V", "V", "B", "B", "B", "B", "B", "B", "B", "B", "V", "V", "V", "V", "V", "V", "V", "V", "B", "B", "B", "B", "B", "B", "B", "B", "V", "V", "V", "V", "B", "B", "B", "B", "V", "V", "V", "V", "B", "B", "B", "B", "V", "V", "V", "V", "V", "V", "V", "V", "B", "B", "B", "B", "B", "B", "B", "B", "V", "V", "V", "V", "V", "V", "V", "V", "B", "B", "B", "B", "B", "B", "B", "B", "V", "V", "V", "V", "V", "V", "V", "V", "B", "B", "B", "B", "B", "B", "B", "B", "Al", "Al", "Al", "Al", "Al", "Al", "Al", "Al", "Al", "Al", "Al", "Al", "Al", "Al", "Al", "Al", "Al", "Al", "Al", "Al", "Al", "Al", "Al", "Al", "Al", "Al", "Al", "Al", "Al", "Al", "Al", "Al", "Al", "Al", "Al", "Al", "Al", "Al", "Al", "Al", "Al", "Al", "Al", "Al", "Al", "Al", "Al", "Al", "Al", "Al", "Al", "Al", "Al", "Al", "Al", "Al", "Al", "Al", "Al", "Al", "Al", "Al", "Al", "Al", "Al", "Al", "Al", "Al", "Al", "Al", "Al", "Al", "Al", "Al", "Al", "Al", "Al", "Al", "Al", "Al"], "positions_angstrom": [[4.781, 5.207, 5.536], [0.553, 5.207, 5.536], [0.553, 13.201, 5.536], [-3.676, 5.207, 5.536], [6.895, 6.782, 5.536], [2.667, 6.782, 5.536], [-5.79, 6.782, 5.536], [-1.561, 6.782, 5.536], [4.823, 7.44, 5.5], [0.595, 7.44, 5.5], [-7.862, 7.44, 5.5], [-3.634, 7.44, 5.5], [-1.52, 12.542, 5.5], [2.708, 4.549, 5.5], [2.708, 12.542, 5.5], [-1.52, 4.549, 5.5], [-2.591, 9.149, 6.544], [-6.819, 9.149, 6.544], [1.637, 9.149, 6.544], [5.866, 9.149, 6.544], [-0.477, 10.834, 6.545], [-4.705, 10.834, 6.545], [3.752, 10.834, 6.545], [-0.477, 2.84, 6.545], [-2.584, 11.456, 6.384], [1.644, 3.463, 6.384], [1.644, 11.456, 6.384], [-2.584, 3.463, 6.384], [-0.47, 8.526, 6.384], [-4.698, 8.526, 6.384], [3.758, 8.526, 6.384], [-0.47, 0.533, 6.384], [-1.497, 13.18, 7.592], [2.731, 5.187, 7.592], [2.731, 13.18, 7.592], [-1.497, 5.187, 7.592], [4.846, 6.803, 7.592], [0.617, 6.803, 7.592], [0.617, 14.796, 7.592], [-3.611, 6.803, 7.592], [6.967, 7.508, 7.57], [2.738, 7.508, 7.57], [-5.718, 7.508, 7.57], [-1.49, 7.508, 7.57], [-3.604, 12.476, 7.57], [0.624, 4.482, 7.57], [0.624, 12.476, 7.57], [-3.604, 4.482, 7.57], [-0.416, 9.174, 8.627], [-4.645, 9.174, 8.627], [3.812, 9.174, 8.627], [-0.416, 1.181, 8.627], [-2.53, 10.809, 8.627], [1.698, 2.816, 8.627], [1.698, 10.809, 8.627], [-2.53, 2.816, 8.627], [-0.416, 11.488, 8.627], [-4.645, 11.488, 8.627], [3.812, 11.488, 8.627], [-0.416, 3.495, 8.627], [-2.53, 8.496, 8.627], [-6.759, 8.496, 8.627], [1.698, 8.496, 8.627], [5.926, 8.496, 8.627], [4.892, 5.179, 9.714], [0.669, 5.172, 9.699], [0.663, 13.177, 9.717], [-3.558, 5.182, 9.706], [4.896, 7.486, 9.706], [0.67, 7.482, 9.694], [-7.788, 7.481, 9.728], [-3.556, 7.484, 9.716], [7.009, 6.813, 9.716], [2.781, 6.806, 9.702], [-5.675, 6.814, 9.715], [-1.447, 6.813, 9.706], [-1.445, 12.507, 9.716], [2.784, 4.501, 9.711], [2.782, 12.504, 9.698], [-1.444, 4.504, 9.702], [-2.471, 9.178, 10.751], [-6.71, 9.162, 10.772], [1.757, 9.187, 10.709], [5.971, 9.186, 10.747], [-0.355, 10.83, 10.758], [-4.59, 10.804, 10.754], [3.87, 10.812, 10.73], [-0.37, 2.799, 10.734], [-2.475, 11.49, 10.753], [1.75, 3.476, 10.739], [1.749, 11.503, 10.741], [-2.48, 3.504, 10.745], [-0.363, 8.498, 10.722], [-4.589, 8.494, 10.755], [3.861, 8.503, 10.744], [-0.365, 0.496, 10.772], [-1.422, 13.147, 11.882], [2.807, 5.121, 11.878], [2.83, 13.156, 11.81], [-1.405, 5.163, 11.835], [4.912, 6.85, 11.845], [0.701, 6.821, 11.824], [0.706, 14.816, 11.931], [-3.494, 6.844, 11.882], [7.026, 7.516, 11.812], [2.81, 7.506, 11.784], [-5.629, 7.512, 11.823], [-1.389, 7.528, 11.817], [-3.535, 12.459, 11.812], [0.688, 4.447, 11.774], [0.729, 12.504, 11.87], [-3.513, 4.514, 11.827], [-0.249, 9.222, 12.763], [-4.494, 9.174, 12.856], [3.879, 9.166, 12.879], [-0.34, 1.156, 12.904], [-2.369, 10.819, 12.855], [1.789, 2.792, 12.849], [1.858, 10.784, 12.794], [-2.466, 2.831, 12.828], [-0.245, 11.464, 12.911], [-4.528, 11.402, 12.89], [3.926, 11.469, 12.787], [-0.342, 3.396, 12.808], [-2.367, 8.576, 12.88], [-6.636, 8.537, 12.912], [1.779, 8.547, 12.756], [5.988, 8.598, 12.836], [-5.797, 12.205, 14.866], [-3.335, 7.901, 14.886], [-3.652, 10.71, 15.025], [-3.567, 13.198, 13.86], [0.535, 5.102, 13.821], [-1.04, 7.047, 13.939], [-1.143, 9.61, 15.06], [-1.269, 12.331, 14.732], [-1.609, 14.893, 13.883], [2.581, 6.814, 13.848], [1.605, 9.159, 14.853], [1.239, 12.864, 14.104], [0.677, 15.452, 14.779], [-8.208, 10.754, 14.95], [4.486, 7.835, 15.123], [3.76, 10.93, 14.874], [-5.411, 6.786, 13.853], [-5.897, 9.244, 14.975], [-2.029, 1.467, 14.968], [-3.183, 5.13, 13.994], [-6.767, 9.999, 17.302], [-3.683, 6.269, 17.039], [-4.186, 9.15, 17.257], [-4.577, 11.971, 17.21], [-0.868, 2.773, 17.26], [-1.176, 5.466, 16.201], [-1.677, 8.152, 17.176], [-2.019, 11.151, 17.231], [-2.5, 13.929, 16.724], [1.239, 4.797, 17.145], [0.886, 7.517, 16.967], [0.52, 10.386, 17.165], [0.099, 13.184, 16.884], [-0.344, 15.896, 17.248], [3.407, 6.674, 17.224], [3.051, 9.509, 17.202], [2.589, 12.374, 17.027], [-6.2, 7.173, 16.979], [5.596, 8.704, 17.324], [-3.319, 3.594, 17.109], [-7.261, 8.407, 19.485], [-4.301, 4.81, 19.485], [-4.724, 7.608, 19.485], [-5.147, 10.405, 19.485], [-1.342, 1.213, 19.485], [-1.764, 4.011, 19.485], [-2.187, 6.808, 19.485], [-2.61, 9.606, 19.485], [-3.033, 12.404, 19.485], [0.773, 3.211, 19.485], [0.35, 6.009, 19.485], [-0.073, 8.807, 19.485], [-0.496, 11.604, 19.485], [-0.919, 14.402, 19.485], [2.887, 5.21, 19.485], [2.464, 8.007, 19.485], [2.041, 10.805, 19.485], [1.618, 13.603, 19.485], [5.001, 7.208, 19.485], [4.578, 10.006, 19.485], [-6.134, 11.604, 21.789], [-3.174, 8.007, 21.789], [-3.597, 10.805, 21.789], [-4.019, 13.603, 21.789], [-0.214, 4.41, 21.789], [-0.637, 7.208, 21.789], [-1.06, 10.006, 21.789], [-1.482, 12.803, 21.789], [-1.905, 15.601, 21.789], [1.9, 6.409, 21.789], [1.477, 9.206, 21.789], [1.055, 12.004, 21.789], [0.632, 14.802, 21.789], [-8.248, 9.606, 21.789], [4.014, 8.407, 21.789], [3.592, 11.205, 21.789], [-5.288, 6.009, 21.789], [-5.711, 8.807, 21.789], [-2.328, 2.412, 21.789], [-2.751, 5.21, 21.789]]}, "structure_relaxed_by_DFT": {"cell_angstrom": [[8.457, 7.993, 0.0], [-8.457, 7.993, 0.0], [0.0, 0.0, 27.289]], "elements": ["V", "V", "V", "V", "V", "V", "V", "V", "B", "B", "B", "B", "B", "B", "B", "B", "V", "V", "V", "V", "V", "V", "V", "V", "B", "B", "B", "B", "B", "B", "B", "B", "V", "V", "V", "V", "V", "V", "V", "V", "B", "B", "B", "B", "B", "B", "B", "B", "V", "V", "V", "V", "V", "V", "V", "V", "B", "B", "B", "B", "B", "B", "B", "B", "V", "V", "V", "V", "B", "B", "B", "B", "V", "V", "V", "V", "B", "B", "B", "B", "V", "V", "V", "V", "V", "V", "V", "V", "B", "B", "B", "B", "B", "B", "B", "B", "V", "V", "V", "V", "V", "V", "V", "V", "B", "B", "B", "B", "B", "B", "B", "B", "V", "V", "V", "V", "V", "V", "V", "V", "B", "B", "B", "B", "B", "B", "B", "B", "Al", "Al", "Al", "Al", "Al", "Al", "Al", "Al", "Al", "Al", "Al", "Al", "Al", "Al", "Al", "Al", "Al", "Al", "Al", "Al", "Al", "Al", "Al", "Al", "Al", "Al", "Al", "Al", "Al", "Al", "Al", "Al", "Al", "Al", "Al", "Al", "Al", "Al", "Al", "Al", "Al", "Al", "Al", "Al", "Al", "Al", "Al", "Al", "Al", "Al", "Al", "Al", "Al", "Al", "Al", "Al", "Al", "Al", "Al", "Al", "Al", "Al", "Al", "Al", "Al", "Al", "Al", "Al", "Al", "Al", "Al", "Al", "Al", "Al", "Al", "Al", "Al", "Al", "Al", "Al"], "positions_angstrom": [[4.781, 5.207, 5.536], [0.553, 5.207, 5.536], [0.553, 13.201, 5.536], [-3.676, 5.207, 5.536], [6.895, 6.782, 5.536], [2.667, 6.782, 5.536], [-5.79, 6.782, 5.536], [-1.561, 6.782, 5.536], [4.823, 7.44, 5.5], [0.595, 7.44, 5.5], [-7.862, 7.44, 5.5], [-3.634, 7.44, 5.5], [-1.52, 12.542, 5.5], [2.708, 4.549, 5.5], [2.708, 12.542, 5.5], [-1.52, 4.549, 5.5], [-2.591, 9.149, 6.544], [-6.819, 9.149, 6.544], [1.637, 9.149, 6.544], [5.866, 9.149, 6.544], [-0.477, 10.834, 6.545], [-4.705, 10.834, 6.545], [3.752, 10.834, 6.545], [-0.477, 2.84, 6.545], [-2.584, 11.456, 6.384], [1.644, 3.463, 6.384], [1.644, 11.456, 6.384], [-2.584, 3.463, 6.384], [-0.47, 8.526, 6.384], [-4.698, 8.526, 6.384], [3.758, 8.526, 6.384], [-0.47, 0.533, 6.384], [-1.497, 13.18, 7.592], [2.731, 5.187, 7.592], [2.731, 13.18, 7.592], [-1.497, 5.187, 7.592], [4.846, 6.803, 7.592], [0.617, 6.803, 7.592], [0.617, 14.796, 7.592], [-3.611, 6.803, 7.592], [6.967, 7.508, 7.57], [2.738, 7.508, 7.57], [-5.718, 7.508, 7.57], [-1.49, 7.508, 7.57], [-3.604, 12.476, 7.57], [0.624, 4.482, 7.57], [0.624, 12.476, 7.57], [-3.604, 4.482, 7.57], [-0.416, 9.174, 8.627], [-4.645, 9.174, 8.627], [3.812, 9.174, 8.627], [-0.416, 1.181, 8.627], [-2.53, 10.809, 8.627], [1.698, 2.816, 8.627], [1.698, 10.809, 8.627], [-2.53, 2.816, 8.627], [-0.416, 11.488, 8.627], [-4.645, 11.488, 8.627], [3.812, 11.488, 8.627], [-0.416, 3.495, 8.627], [-2.53, 8.496, 8.627], [-6.759, 8.496, 8.627], [1.698, 8.496, 8.627], [5.926, 8.496, 8.627], [4.888, 5.177, 9.703], [0.661, 5.173, 9.693], [0.66, 13.174, 9.7], [-3.563, 5.176, 9.699], [4.895, 7.489, 9.707], [0.666, 7.488, 9.692], [-7.791, 7.487, 9.718], [-3.558, 7.488, 9.708], [7.004, 6.816, 9.708], [2.776, 6.813, 9.695], [-5.679, 6.813, 9.703], [-1.454, 6.812, 9.696], [-1.447, 12.502, 9.707], [2.781, 4.499, 9.705], [2.782, 12.495, 9.694], [-1.447, 4.498, 9.7], [-2.47, 9.182, 10.735], [-6.705, 9.167, 10.753], [1.758, 9.187, 10.706], [5.974, 9.182, 10.746], [-0.353, 10.827, 10.74], [-4.586, 10.804, 10.742], [3.871, 10.802, 10.718], [-0.368, 2.799, 10.725], [-2.475, 11.494, 10.738], [1.752, 3.484, 10.725], [1.751, 11.496, 10.73], [-2.48, 3.496, 10.74], [-0.363, 8.501, 10.709], [-4.586, 8.493, 10.739], [3.863, 8.497, 10.735], [-0.365, 0.499, 10.76], [-1.41, 13.14, 11.841], [2.804, 5.126, 11.845], [2.827, 13.145, 11.786], [-1.41, 5.15, 11.811], [4.912, 6.853, 11.837], [0.694, 6.834, 11.796], [0.705, 14.83, 11.874], [-3.5, 6.846, 11.86], [7.034, 7.509, 11.819], [2.812, 7.497, 11.796], [-5.624, 7.501, 11.807], [-1.39, 7.526, 11.802], [-3.523, 12.479, 11.804], [0.697, 4.464, 11.774], [0.73, 12.509, 11.844], [-3.512, 4.516, 11.835], [-0.267, 9.23, 12.742], [-4.498, 9.187, 12.802], [3.878, 9.195, 12.818], [-0.326, 1.186, 12.855], [-2.371, 10.809, 12.811], [1.791, 2.788, 12.789], [1.84, 10.787, 12.783], [-2.458, 2.815, 12.82], [-0.258, 11.45, 12.878], [-4.522, 11.406, 12.869], [3.918, 11.456, 12.781], [-0.334, 3.409, 12.798], [-2.378, 8.592, 12.864], [-6.628, 8.544, 12.884], [1.779, 8.56, 12.759], [6.0, 8.582, 12.869], [-5.77, 12.193, 14.807], [-3.366, 7.914, 14.888], [-3.615, 10.719, 15.018], [-3.543, 13.199, 13.855], [0.53, 5.13, 13.833], [-1.121, 7.012, 13.905], [-1.156, 9.552, 15.065], [-1.275, 12.238, 14.774], [-1.5, 14.815, 13.866], [2.586, 6.812, 13.865], [1.572, 9.174, 14.848], [1.126, 12.951, 14.021], [0.691, 15.583, 14.762], [-8.152, 10.761, 14.928], [4.623, 7.8, 14.954], [3.782, 10.885, 14.856], [-5.427, 6.779, 13.843], [-5.852, 9.287, 14.95], [-1.933, 1.479, 14.982], [-3.204, 5.121, 13.988], [-6.79, 10.014, 17.297], [-3.757, 6.311, 17.133], [-4.231, 9.171, 17.266], [-4.614, 11.993, 17.211], [-0.865, 2.821, 17.265], [-1.257, 5.558, 16.321], [-1.719, 8.21, 17.246], [-2.062, 11.151, 17.264], [-2.506, 13.935, 16.85], [1.233, 4.826, 17.126], [0.842, 7.546, 17.015], [0.491, 10.464, 17.167], [0.09, 13.235, 16.929], [-0.407, 15.936, 17.244], [3.383, 6.712, 17.142], [2.994, 9.523, 17.208], [2.586, 12.409, 17.04], [-6.269, 7.195, 17.009], [5.525, 8.729, 17.3], [-3.32, 3.623, 17.099], [-7.287, 8.393, 19.521], [-4.327, 4.796, 19.521], [-4.75, 7.594, 19.521], [-5.173, 10.392, 19.521], [-1.367, 1.199, 19.521], [-1.79, 3.997, 19.521], [-2.213, 6.794, 19.521], [-2.636, 9.592, 19.521], [-3.059, 12.39, 19.521], [0.747, 3.197, 19.521], [0.324, 5.995, 19.521], [-0.099, 8.793, 19.521], [-0.522, 11.59, 19.521], [-0.944, 14.388, 19.521], [2.861, 5.196, 19.521], [2.438, 7.993, 19.521], [2.015, 10.791, 19.521], [1.593, 13.589, 19.521], [4.975, 7.194, 19.521], [4.552, 9.992, 19.521], [-6.159, 11.59, 21.825], [-3.2, 7.994, 21.825], [-3.622, 10.791, 21.825], [-4.045, 13.589, 21.825], [-0.24, 4.396, 21.825], [-0.663, 7.194, 21.825], [-1.085, 9.992, 21.825], [-1.508, 12.79, 21.825], [-1.931, 15.587, 21.825], [1.874, 6.395, 21.825], [1.452, 9.192, 21.825], [1.029, 11.99, 21.825], [0.606, 14.788, 21.825], [-8.274, 9.592, 21.825], [3.989, 8.393, 21.825], [3.566, 11.191, 21.825], [-5.314, 5.995, 21.825], [-5.737, 8.793, 21.825], [-2.354, 2.398, 21.825], [-2.777, 5.196, 21.825]]}, "work_of_adhesion_is_capped": "The calculated work to part is larger than the metal's own work of cohesion, so the work of adhesion is the latter. The work to part is the interface's, and a margin of under about 0.1 J/m² doesn't settle which would break first.", "notes_on_the_results": {"warnings": ["The first layer's atoms have moved sideways against one another by 0.7 Å in rms, so that layer has turned or rearranged under the rest of the film, and the results are for that structure. In PET-MAD this placing takes 2.95 J/m² to part, against a median of 2.87 for all 16."]}, "run_times": ["search of a film's placings with PET-MAD (208 atoms): 256 s on 16 vCPUs (AMD EPYC).", "r²SCAN+rVV10 relaxation of a slab, 6 runs (80 to 208 atoms): 35 to 1,305 s each on 16 vCPUs (AMD EPYC, Intel Xeon)."]}